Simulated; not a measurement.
{"formula": "ScZrCoRu", "space_group": "F-43m", "property": "Mössbauer parameters", "of": {"nucleus": "99Ru"}, "method": {"name": "r²SCAN", "program": "dft", "known_error": "In our tests its isomer shifts missed 11 measured ones by 0.06 mm/s on average, of a range of 1.9."}, "notes": ["The parameters are for atoms at rest. Velocities are for the γ ray of 89.4 keV. The coupling is eQVzz, for the excited level's tabulated quadrupole moment Q of +231 mb (Stone, IAEA, INDC(NDS)-0833, 2021).", "The hyperfine field rests on the calculated magnetic order, leaves out its orbital and dipolar parts, which can be as large, and isn't given as a value. In our tests on two oxides, with parallel spins, it was 0.9 and 2.9 times the measured one.", "The isomer shift is against Ru metal, from the density at the nucleus by a straight line that is fitted to the measured shifts of 11 sites. Four of those are complex ions, which we calculated in salts of our own choice. We haven't compared this nucleus's calculated couplings with measured ones.", "The gradients are those of the magnetic state, whose order, uneven filling of the orbitals or slight distortion can give a site a gradient or an asymmetry that the structure's symmetry forbids.", "The remaining notes are on the crystal's structure and ground state.", "r²SCAN puts the magnetic metals Cr, Fe and Co too low in energy beside many of their compounds, so one that has been made can seem unstable, most of all where that element is among its competing phases.", "r²SCAN can give a metal moments that are too large, or that the real one lacks, and can choose the wrong order."], "values": {"sites": {"Ru": {"isomer_shift_mm_per_s": 0.14, "quadrupole_coupling_mm_per_s": -0.1, "Vzz_1e21_V_per_m2": -1.24, "asymmetry": 0, "Vzz_axis": "along ⟨100⟩", "contact_hyperfine_field_T": null}}}, "structure": {"cell": {"a": 6.407}, "sites": [["Sc", "4a", 0, 0, 0], ["Zr", "4b", 0.5, 0.5, 0.5], ["Co", "4c", 0.25, 0.25, 0.25], ["Ru", "4d", 0.75, 0.75, 0.75]], "relaxed_in": "r²SCAN", "starting_structure": "a calculated one from the Alexandria database"}, "ground_state": {"method": "r²SCAN", "program": "dft", "energy_above_hull_meV_per_atom": 11, "magnetic_order": "antiferromagnetic"}, "notes_on_the_results": {"notes": ["At Ru the calculation gives a contact hyperfine field of size 6.1 T.", "By Löwdin's projections, Ru's d orbitals hold 7.53 electrons, and dxy + dx²−y² − (dxz + dyz)/2 − dz² is 0.00, with z along the axis of Vzz. These counts move charge from anions to cations, so they compare only between sites with like neighbours, and to about 0.03 electron. A positive imbalance makes Vzz more positive, but uneven p orbitals, which aren't counted, often outweigh it.", "The structure's symmetry would allow no gradient at Ru, but the magnetic order, or a distortion too slight to be shown, breaks that symmetry."]}, "run_times": {"this_property": ["r²SCAN single point with electric field gradients, 2 runs (8 atoms, spin-polarised): 46 s (1,372 k-points) and 1.8 min (2,916 k-points) on 16 vCPUs (Intel Xeon).", "r²SCAN single point (8 atoms, 640 k-points, spin-polarised): 2.8 min on 4 vCPUs (Intel Xeon).", "Together these used 52 vCPU-minutes."]}}